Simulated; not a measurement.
{"formula": "Mn2RuPt9", "space_group": "P4/mmm", "property": "Mössbauer parameters", "of": {"nucleus": "99Ru"}, "method": {"name": "r²SCAN", "program": "dft", "known_error": "In our tests its isomer shifts missed 11 measured ones by 0.06 mm/s on average, of a range of 1.9."}, "notes": ["The parameters are for atoms at rest. Velocities are for the γ ray of 89.4 keV. The coupling is eQVzz, for the excited level's tabulated quadrupole moment Q of +231 mb (Stone, IAEA, INDC(NDS)-0833, 2021).", "The hyperfine field rests on the calculated magnetic order, leaves out its orbital and dipolar parts, which can be as large, and isn't given as a value. In our tests on two oxides, with parallel spins, it was 0.9 and 2.9 times the measured one.", "The isomer shift is against Ru metal, from the density at the nucleus by a straight line that is fitted to the measured shifts of 11 sites. Four of those are complex ions, which we calculated in salts of our own choice. We haven't compared this nucleus's calculated couplings with measured ones.", "Spin–orbit coupling is left out, which can move the gradients at and beside Pt. In our tests it moved some heavy elements' by next to nothing, and Bi's in Bi₂Se₃ by over half.", "The gradients are those of the magnetic state, whose order, uneven filling of the orbitals or slight distortion can give a site a gradient or an asymmetry that the structure's symmetry forbids.", "The remaining notes are on the crystal's structure and ground state.", "The magnetic orders were compared without spin–orbit coupling, which is strong on Ru, and can change which is lowest.", "r²SCAN can give a metal moments that are too large, or that the real one lacks, and can choose the wrong order."], "caution": "Some of these results are doubtful; see the notes after them.", "structure": {"cell": {"a": 3.918, "c": 11.787}, "sites": [["Mn", "2g", 0, 0, 0.3362], ["Ru", "1a", 0, 0, 0], ["Pt", "1c", 0.5, 0.5, 0], ["Pt", "2e", 0, 0.5, 0.5], ["Pt", "2h", 0.5, 0.5, 0.3338], ["Pt", "4i", 0, 0.5, 0.1669]], "relaxed_in": "r²SCAN", "starting_structure": "a calculated one from the Alexandria database"}, "values": {"sites": {"Ru": {"isomer_shift_mm_per_s": -0.43, "quadrupole_coupling_mm_per_s": 0.12, "Vzz_1e21_V_per_m2": 1.61, "asymmetry": 0, "Vzz_axis": "along c", "contact_hyperfine_field_T": null}}}, "ground_state": {"method": "r²SCAN", "program": "dft", "energy_above_hull_meV_per_atom": 24, "magnetic_order": "ferromagnetic"}, "notes_on_the_results": {"notes": ["At Ru, a coarser mesh of k-points changes the quadrupole coupling by 0.01 mm/s.", "At Ru the calculation gives a contact hyperfine field of −52.9 T, counted as positive along the crystal's net spin moment.", "By Löwdin's projections, Ru's d orbitals hold 7.06 electrons, and dxy + dx²−y² − (dxz + dyz)/2 − dz² is +0.07, with z along the axis of Vzz. These counts move charge from anions to cations, so they compare only between sites with like neighbours, and to about 0.03 electron. A positive imbalance makes Vzz more positive, but uneven p orbitals, which aren't counted, often outweigh it."]}, "run_times": {"this_property": ["r²SCAN single point with electric field gradients, 2 runs (12 atoms, spin-polarised): 35 s (486 k-points) and 62 s (1,014 k-points) on 16 vCPUs (Intel Xeon).", "r²SCAN single point (12 atoms, 784 k-points, spin-polarised): 65 s on 16 vCPUs (Intel Xeon).", "Together these used 43 vCPU-minutes."]}}